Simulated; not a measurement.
{"formula": "AuZn", "space_group": "Pm-3m", "property": "shifts of the vibrations at Γ with pressure", "method": {"name": "harmonic modes at Γ, from force constants by perturbation theory in r²SCAN, in cells with 2% less and more volume, with the shape and atoms relaxed", "program": "The DFT code, with our own scripts for the modes and their slopes", "known_error": "In our only test on a metal, Sb, the slope was nearly twice the measured one, while in 14 insulators without moments, half of 62 measured slopes, all under 10 cm⁻¹ per GPa, were met within 0.4."}, "notes": ["A Grüneisen parameter is −d ln ν/d ln V, and a slope is that times the frequency over the bulk modulus, both at zero pressure and 0 K.", "In our tests, two codes' Grüneisen parameters differed by up to 0.15 for lines above 170 cm⁻¹, and mostly by up to 0.4 for those from 90 to 150, and none under 90 was compared. For a line near 90 cm⁻¹ that pressure softens fast, they were −5.9 and −4.4.", "In our tests on 20 non-magnetic metals in r²SCAN, 1.5 times the k-points along each axis changed the highest line's Grüneisen parameter by 3% or less in 18, and by 10 and 14% in the other two.", "The k-points can move a metal's low modes far: in our tests a denser mesh raised one by half in one metal, and made a large imaginary one real in another.", "The values leave out spin–orbit coupling.", "The remaining notes are on the crystal's structure and ground state.", "A real form can lie above another if it is made at high pressure or temperature. DFT can also misrank two forms, as r²SCAN puts rutile above anatase, and hcp Co above bcc."], "caution": "Some of these results are doubtful; see the notes after them.", "structure": {"cell": {"a": 3.148}, "sites": [["Au", "1a", 0, 0, 0], ["Zn", "1b", 0.5, 0.5, 0.5]], "relaxed_in": "r²SCAN", "starting_structure": "a measured one from the Crystallography Open Database"}, "values": {"highest_mode_slope_cm-1_per_GPa": 3.4, "highest_mode_gruneisen_parameter": 3.4, "least_gruneisen_parameter_of_modes_from_50_cm-1": 3.4, "modes": [{"frequency_cm-1": 136, "symmetry": "T1u", "allowed_in": "infrared", "gruneisen_parameter": 3.4, "slope_cm-1_per_GPa": 3.4, "kinetic_energy_and_motion": "Zn 75%, Au 25%"}], "bulk_modulus_GPa": 136}, "measured": ["Measured: bulk modulus 131.5 GPa (single crystal, from measured elastic constants)."], "ground_state": {"method": "r²SCAN", "program": "dft", "energy_above_hull_meV_per_atom": 10, "magnetic_order": "none"}, "notes_on_the_results": {"notes": ["If it's really a metal, free electrons largely hide the infrared lines.", "A separate calculation of its harmonic spectrum, by frozen waves, found no imaginary mode at its own wavevectors.", "The remaining notes are on the crystal's structure and ground state.", "The crystal lies 10 meV per atom above another structure of this formula, one built by analogy with a form of AuBe, in space group P2_13."]}, "run_times": {"this_property": ["r²SCAN relaxation in a fixed cell, 3 runs (2 atoms, 6,912 k-points, 1 step): 6 to 7 s each on 4 vCPUs (AMD EPYC), summing to 20 s.", "r²SCAN DFPT Γ-point phonons with their ground state, 3 runs (2 atoms, 6,912 k-points): 28 to 30 s each on 16 vCPUs (AMD EPYC), summing to 86 s.", "Together these used 24 vCPU-minutes."]}}